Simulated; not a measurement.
{"formula": "CeCu6O8Br", "space_group": "Fm-3m", "property": "relaxed structure and formation energy", "method": {"name": "r²SCAN", "program": "dft", "known_error": "On oxides and halides in our tests, it missed measured formation enthalpies by 0.07 eV per atom and volumes by 1% on average. Its competing phases and elements may have used any of our builds. Put on one zero, their energies agreed within 0.13 meV per atom in nine of ten, but about one magnetic run in fifty ended in another state."}, "notes": ["A learned potential took the relaxation's first steps, and DFT finished it. No distortion of lower symmetry was looked for, except any that an order of spins or orbitals brings, so the crystal may be unstable against one.", "The hull is built from a list of measured and predicted phases of these elements, in the same method. Most of those were relaxed by a learned potential and then loosely by DFT, which in a few left the potential's cell as it was.", "In our tests the cohesive energies of 22 transition metals missed by 0.4 eV per atom on average, and a compound carries its elements' errors in proportion.", "The formation energy is relative to fcc Ce, fcc Cu, O₂ molecules and solid Br₂.", "Our list of phases has no other structure of this formula, so none was compared.", "r²SCAN leaves the 4f electron of trivalent Ce at the Fermi level, which can make an insulator a metal. A partly filled 4f shell has several states in r²SCAN, and a calculation can end in one that is up to 0.1 eV per atom above the lowest. r²SCAN binds monovalent Cu in oxides too weakly against divalent Cu and the metal, by about 0.1 eV for each Cu atom in our test against measurement. So it makes Cu₂O unstable against CuO and Cu, though the real one is stable.", "Without a U, r²SCAN can turn an insulating oxide or halide with moments into a metal.", "r²SCAN can give a metal moments that are too large, or that the real one lacks, and can choose the wrong order."], "caution": "Some of these results are doubtful; see the notes after them.", "structure": {"cell": {"a": 9.283}, "sites": [["Ce", "4a", 0, 0, 0], ["Cu", "24d", 0, 0.25, 0.25], ["O", "32f", 0.1448, 0.1448, 0.1448], ["Br", "4b", 0.5, 0.5, 0.5]], "relaxed_in": "r²SCAN", "before_relaxation": {"source": "a guess, made by putting other elements into another crystal's structure, and relaxing or resizing it with learned potentials", "space_group": "Fm-3m", "cell": {"a": 9.296}, "sites": [["Ce", "4a", 0, 0, 0], ["Cu", "24d", 0, 0.25, 0.25], ["O", "32f", 0.1445, 0.1445, 0.1445], ["Br", "4b", 0.5, 0.5, 0.5]]}}, "values": {"formation_energy_eV_per_atom": -1.304, "energy_above_hull_meV_per_atom": 0, "cohesive_energy_eV_per_atom": 4.52, "band_gap_eV": 0.0, "states_at_fermi_level_per_eV_per_atom": 0.09, "unenhanced_sommerfeld_coefficient_mJ_per_K2_per_mol_of_atoms": 0.21, "density_g_per_cm3": 6.05, "volume_Å3_per_atom": 12.5, "magnetic_order": "ferrimagnetic", "kind_of_order_is_decided_in_this_method": true, "net_moment_μB_per_formula_unit": 1.0, "dimensions_of_bonding": 3, "is_polar": false, "nearest_neighbours_Å": {"Cu–O": 1.93, "Ce–O": 2.33, "Cu–Br": 3.28}, "neighbours": {"Ce": "8 O at 2.33 Å [CeO₈ cube]", "Cu": "4 O at 1.93 Å, 2 Ce at 3.28 Å, 8 Cu at 3.28 Å and 2 Br at 3.28 Å", "O": "3 Cu at 1.93 Å and 1 Ce at 2.33 Å", "Br": "12 Cu at 3.28 Å"}, "lowest_mixture_of_other_formulas": [{"formula": "CuO", "space_group": "C2/c", "share_of_atoms": 0.75, "formation_energy_eV_per_atom": -0.771, "structure_is_from": "the Materials Project"}, {"formula": "CeO2", "space_group": "Fm-3m", "share_of_atoms": 0.188, "formation_energy_eV_per_atom": -3.718, "structure_is_from": "the Materials Project"}, {"formula": "Br2", "share_of_atoms": 0.062}], "energy_above_that_mixture_meV_per_atom": -28}, "notes_on_the_results": {"notes": ["The states at the Fermi level are averaged over about 0.1 eV. Its bands overlap so little that this average may be what gives it most of them, so they and the Sommerfeld coefficient are only rough.", "Through its 8 O, Ce shares edges with 12 Cu. Through its 4 O and 2 Br, Cu shares edges with 2 Ce and 8 Cu, and corners with 14 Cu (Cu–Br–Cu 90 to 180°).", "The relaxed crystal is itself among the listed phases, one built by analogy with a form of YCu₆ClO₈.", "It has no gap, as the valence and conduction bands overlap, by at least 0.15 eV."]}, "run_times": {"relaxation_and_ground_state": ["The learned potential PET-MAD, first guess at the structure, which DFT may not use (16 atoms): 14 s on 4 vCPUs (AMD EPYC).", "r²SCAN single point, 8 runs (16 atoms): from 7 s (5×5×5 k-mesh, light settings) to 22 s (5×5×5 k-mesh, spin-polarised, light settings) on 4 vCPUs (Intel Xeon), summing to 2.1 min.", "r²SCAN single point, 6 runs (spin-polarised, light settings): from 9 s (16 atoms, 5×5×5 k-mesh) to 29 s (32 atoms, 64 k-points) on 16 vCPUs, summing to 1.7 min.", "r²SCAN relaxation, 8 runs (spin-polarised): from 12 s (16 atoms, 432 k-points, 2 steps) to 1.7 min (32 atoms, 96 k-points, 7 steps) on 16 vCPUs, summing to 4.5 min.", "r²SCAN single point with band energies, 5 runs (16 atoms, 432 k-points, spin-polarised): from 15 s (bands at 17 k-points) to 44 s (bands at 339 k-points) on 16 vCPUs (AMD EPYC), summing to 1.8 min.", "Together these used 2.3 vCPU-hours."]}}